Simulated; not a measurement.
{"formula": "Tl2PdICl3", "space_group": "Amm2", "property": "band gap", "method": {"name": "HSE06, without phonons or spin–orbit coupling, but for the values that name the coupling", "program": "dft", "known_error": "We have no test on such crystals, and in our tests on nine compounds of Pd, Pt or Ir without moments, none an oxide, fluoride or chloride, HSE06 missed the measured gap by 0.3 eV on average, either way."}, "notes": ["The change that spin–orbit coupling makes to the gap is from HSE06 made self-consistent with it.", "In our tests on five halides of Tl or Pb, HSE06's gap with the coupling was 0.4 to 1.0 eV narrower than the measured one.", "Coordinates of k are in the reciprocal axes of the conventional cell."], "structure": {"cell": {"a": 4.234, "b": 10.806, "c": 9.629}, "sites": [["Tl", "4d", 0, 0.2302, 0], ["Pd", "2b", 0.5, 0, 0.2542], ["I", "2b", 0.5, 0, 0.5237], ["Cl", "2b", 0.5, 0, 0.0085], ["Cl", "4e", 0.5, 0.2139, 0.2528]], "relaxed_in": "r²SCAN+rVV10", "starting_structure": "a calculated one, made by putting other elements into a structure from the Materials Project or the Crystallography Open Database and relaxing it with the learned potential PET-OMat"}, "values": {"band_gap_eV": 1.63, "gap_type": "indirect", "valence_top_at": "Γ", "conduction_bottom_at": "zone-boundary point k = (0, 1, 0)", "least_direct_gap_eV": 2.05, "least_direct_gap_at": "zone-boundary point k = (0, 1, 0)", "band_gap_with_spin_orbit_eV": 1.52, "least_direct_gap_with_spin_orbit_eV": 1.86}, "ground_state": {"method": "r²SCAN+rVV10", "program": "dft", "energy_above_hull_meV_per_atom": 37, "band_gap_eV": 0.81, "band_gap_with_spin_orbit_eV": 0.71, "magnetic_order": "none"}, "run_times": {"this_property": ["HSE06 single point with band energies, 2 runs (7 atoms): 14 s (16 k-points, bands at 1 k-point) and 35 s (105 k-points, bands at 6 k-points) on 16 vCPUs (Intel Xeon).", "HSE06+SOC single point with band energies (7 atoms, 16 k-points, bands at 1 k-point): 72 s on 16 vCPUs (Intel Xeon).", "Together these used 32 vCPU-minutes."]}}